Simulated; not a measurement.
{"formula": "Fe15Co", "space_group": "Pm-3m", "property": "shifts of the vibrations at Γ with pressure", "method": {"name": "harmonic modes at Γ, from force constants by displacements in r²SCAN, in cells with 2% less and more volume, with the shape and atoms relaxed, in the same magnetic order", "program": "The DFT code, with our own scripts for the modes and their slopes", "known_error": "In our only test on a metal, Sb, the slope was nearly twice the measured one, while in 14 insulators without moments, half of 62 measured slopes, all under 10 cm⁻¹ per GPa, were met within 0.4."}, "notes": ["A Grüneisen parameter is −d ln ν/d ln V, and a slope is that times the frequency over the bulk modulus, both at zero pressure and 0 K.", "In our tests, two codes' Grüneisen parameters differed by up to 0.15 for lines above 170 cm⁻¹, and mostly by up to 0.4 for those from 90 to 150, and none under 90 was compared. For a line near 90 cm⁻¹ that pressure softens fast, they were −5.9 and −4.4.", "In our tests on 20 non-magnetic metals in r²SCAN, 1.5 times the k-points along each axis changed the highest line's Grüneisen parameter by 3% or less in 18, and by 10 and 14% in the other two.", "The k-points can move a metal's low modes far: in our tests a denser mesh raised one by half in one metal, and made a large imaginary one real in another.", "The remaining notes are on the crystal's structure and ground state.", "r²SCAN puts the magnetic metals Cr, Fe and Co too low in energy beside many of their compounds, so one that has been made can seem unstable, most of all where that element is among its competing phases.", "r²SCAN can give a metal moments that are too large, or that the real one lacks, and can choose the wrong order."], "caution": "Some of these results are doubtful; see the notes after them.", "values": {"highest_mode_slope_cm-1_per_GPa": 3.3, "highest_mode_gruneisen_parameter": 2.19, "least_gruneisen_parameter_of_modes_from_50_cm-1": 1.2, "modes": [{"frequency_cm-1": 161, "symmetry": "T2u", "allowed_in": "neither Raman nor infrared", "gruneisen_parameter": 1.2, "slope_cm-1_per_GPa": 1.0, "kinetic_energy_and_motion": "Fe 100%"}, {"frequency_cm-1": 165, "symmetry": "T1u", "allowed_in": "infrared", "gruneisen_parameter": 1.2, "slope_cm-1_per_GPa": 1.0, "kinetic_energy_and_motion": "Fe 94%"}, {"frequency_cm-1": 195, "symmetry": "T2g", "allowed_in": "Raman", "gruneisen_parameter": 1.82, "slope_cm-1_per_GPa": 1.8, "kinetic_energy_and_motion": "Fe 100%"}, {"frequency_cm-1": 196, "symmetry": "T1g", "allowed_in": "neither Raman nor infrared", "gruneisen_parameter": 1.91, "slope_cm-1_per_GPa": 1.8, "kinetic_energy_and_motion": "Fe 100%"}, {"frequency_cm-1": 196, "symmetry": "T1u", "allowed_in": "infrared", "gruneisen_parameter": 1.82, "slope_cm-1_per_GPa": 1.8, "kinetic_energy_and_motion": "Fe 72%, Co 28%"}, {"frequency_cm-1": 199, "symmetry": "T2u", "allowed_in": "neither Raman nor infrared", "gruneisen_parameter": 1.83, "slope_cm-1_per_GPa": 1.8, "kinetic_energy_and_motion": "Fe 100%"}, {"frequency_cm-1": 224, "symmetry": "A2u", "allowed_in": "neither Raman nor infrared", "gruneisen_parameter": 1.52, "slope_cm-1_per_GPa": 1.7, "kinetic_energy_and_motion": "Fe 100%"}, {"frequency_cm-1": 240, "symmetry": "T1u", "allowed_in": "infrared", "gruneisen_parameter": 1.43, "slope_cm-1_per_GPa": 1.7, "kinetic_energy_and_motion": "Fe 79%, Co 21%"}, {"frequency_cm-1": 243, "symmetry": "T1u", "allowed_in": "infrared", "gruneisen_parameter": 1.87, "slope_cm-1_per_GPa": 2.2, "kinetic_energy_and_motion": "Fe 94%"}, {"frequency_cm-1": 243, "symmetry": "T2g", "allowed_in": "Raman", "gruneisen_parameter": 1.9, "slope_cm-1_per_GPa": 2.3, "kinetic_energy_and_motion": "Fe 100%"}, {"frequency_cm-1": 245, "symmetry": "Eu", "allowed_in": "neither Raman nor infrared", "gruneisen_parameter": 1.37, "slope_cm-1_per_GPa": 1.7, "kinetic_energy_and_motion": "Fe 100%"}, {"frequency_cm-1": 252, "symmetry": "Eg", "allowed_in": "Raman", "gruneisen_parameter": 1.9, "slope_cm-1_per_GPa": 2.4, "kinetic_energy_and_motion": "Fe 100%"}, {"frequency_cm-1": 252, "symmetry": "T1u", "allowed_in": "infrared", "gruneisen_parameter": 1.88, "slope_cm-1_per_GPa": 2.3, "kinetic_energy_and_motion": "Fe 85%"}, {"frequency_cm-1": 260, "symmetry": "A1g", "allowed_in": "Raman", "gruneisen_parameter": 1.78, "slope_cm-1_per_GPa": 2.3, "kinetic_energy_and_motion": "Fe 100%"}, {"frequency_cm-1": 298, "symmetry": "T1u", "allowed_in": "infrared", "gruneisen_parameter": 1.78, "slope_cm-1_per_GPa": 2.6, "kinetic_energy_and_motion": "Fe 88%"}, {"frequency_cm-1": 307, "symmetry": "T1u", "allowed_in": "infrared", "gruneisen_parameter": 1.97, "slope_cm-1_per_GPa": 3.0, "kinetic_energy_and_motion": "Fe 95%"}, {"frequency_cm-1": 308, "symmetry": "T2u", "allowed_in": "neither Raman nor infrared", "gruneisen_parameter": 2.19, "slope_cm-1_per_GPa": 3.3, "kinetic_energy_and_motion": "Fe 100%"}], "bulk_modulus_GPa": 203}, "structure": {"cell": {"a": 5.709}, "sites": [["Fe", "1a", 0, 0, 0], ["Fe", "3c", 0, 0.5, 0.5], ["Fe", "3d", 0.5, 0, 0], ["Fe", "8g", 0.252, 0.252, 0.252], ["Co", "1b", 0.5, 0.5, 0.5]], "relaxed_in": "r²SCAN", "starting_structure": "a calculated one from the Materials Project"}, "ground_state": {"method": "r²SCAN", "program": "dft", "energy_above_hull_meV_per_atom": 3, "magnetic_order": "ferromagnetic"}, "notes_on_the_results": {"notes": ["If it's really a metal, free electrons largely hide the infrared lines.", "A separate calculation of its harmonic spectrum, by frozen waves, found no imaginary mode at its own wavevectors."]}, "run_times": {"this_property": ["r²SCAN relaxation in a fixed cell, 3 runs (16 atoms, 500 k-points, spin-polarised): from 17 s (1 step) to 25 s (3 steps) on 16 vCPUs (AMD EPYC), summing to 61 s.", "r²SCAN finite-difference Γ-point phonons with their ground state, 3 runs (16 atoms, 500 k-points, spin-polarised): 12 to 16 min each on 16 vCPUs (Intel Xeon), summing to 42 min.", "Together these used 11 vCPU-hours."]}}